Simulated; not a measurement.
{"film": "amorphous InGaZnO₄ of low density (5.24 g/cm³)", "defect": "an oxygen vacancy", "series": "Oxygen vacancies in amorphous InGaZnO₄ of low density (5.24 g/cm³), from site to site", "method": "Plane-wave PAW DFT in our DFT code, at the one k-point (¼, ¼, ¼) and at the film's own fixed lattice. r²SCAN found the structures, with the middle of a smooth cutoff at 330 eV in the searches and then at 540 eV. HSE06, DD-PBE0 and HISS are single points at those structures, at 510 eV. DD-PBE0 has 1/ε∞ = 0.307 of exact exchange, by the film's calculated ε∞, and HISS is a double range-separated hybrid. An even number of electrons was relaxed without spin, and then tested for a lower magnetic state in r²SCAN, but in the hybrids only at saddles with a narrow gap. \"HSE06, relaxed\" is no single point, but has each structure converged again in HSE06. At each charge DFT relaxed starting structures about the site, and for a full shell that stayed there a learned potential proposed more. The lowest form at the site was taken, which needn't be the lowest in the cell. Where hops were searched, it then settled, step by step, into any lower minimum that it reaches with its electrons kept, either over less than 0.2 eV or, if that minimum is no hop away, by a way no higher than its lowest hop. Values are for the settled form unless they say otherwise. A vacancy lies at that O site of the perfect film which is left over when all O are matched to those by the least movement, so it can move while trapped electrons stay on some of the same metals. An ionised one often settles at another site, and its main level then includes that move. Annealing, which wasn't done, would let an ionised one find lower sites and the glass close up further about it, and so raise its levels. A formation energy has the Fermi level at the conduction edge, counts O from ½O₂ and H from ½H₂ at rest, and has Kumagai and Oba's correction for a charge's images. A level (q/q′) is the Fermi level at which those charges tie. Levels are counted from the same method's conduction edge in the perfect cell, with its atoms at rest, so a negative one is in the gap and a positive one in the band. That edge is at Γ, from a 2×2×2 mesh. Electrons that spread over more than a quarter of the atoms are the band's, and give no value. Atoms' shares and charges, lengths and harmonic wavenumbers are r²SCAN's. A free energy adds the ideal gas and three modes for each atom that comes or goes, and no other change in the film's vibrations or edges. To see whether the glass itself had relaxed, each full shell's form was undone, with any missing O put back in the best of up to 25 holes. A form one hop away wasn't, and may include such a gain. It's the end of one of the lowest few hops, and others may end lower. In, Ga and Zn count as bonded to O within 2.65, 2.35 and 2.5 Å, and to H within 2.45, 2.2 and 2.25. A bond to O is broken or made if it passes that by 0.15 Å on both sides. Coordinates are in Å from the O, the vacant site, the H or the middle of two H.", "film's_making": "The film is modelled by 8 cubic, periodic and stoichiometric cells of 168 atoms, with no surface and no hydrogen of their own. A learned potential cooled each from a melt, at 10 K/ps from 1,900 to 700 K, in a swollen box that it then released, which left it less dense, with wider voids. r²SCAN relaxed the cells to zero pressure, though a cube keeps a shear stress of about 1 GPa, and aged them: it put a vacancy (neutral, and +2) or a proton at each O, or a hydride beside each metal atom, relaxed, undid that and relaxed again, and kept any form that was over 0.04 eV lower with no O–O or metal–metal bond. A wider search can still find lower ones. A sputtered or ALD film isn't made so, and its structure may differ.", "known_errors": "At 34 sites r²SCAN's search was repeated with twice the effort and another seed. Of their 60 forms, 49 kept their energy within 0.05 eV. Seven came out lower, by up to 0.4 eV (about 30% of r²SCAN's gap), and four higher, by up to 0.75. Forms in five compositions were relaxed again in cells eight times as large, in r²SCAN at the lower cutoff and with no new search. Some bare vacancies then gave their electrons to the band, and fell by 0.4 to 1.5 eV (30% of r²SCAN's gap or more), so the small cell can hold forms that a film wouldn't. They were all three neutral ones whose filled level lay within 0.3 eV of the conduction edge, three of 13 from there to 0.7, and seven of nine at +1 within 0.6, but none of 13 deeper forms. With electrons kept at the defect, 39 levels moved by 0.05 eV (root mean square; 4% of that gap), and 81 formation energies by 0.06, but 20 others, in which more than five atoms move over 0.5 Å, by 0.18 (15%). At the same structures, 16 r²SCAN levels differed in VASP by 0.04 eV, and 40 formation energies by 0.07 (root mean squares; 3 and 5% of the gap). From each method's conduction edge, 29 levels lay on average 0.57 eV higher in r²SCAN than in the RPA with G₀W₀'s edge, and 0.40 higher in HSE06 (19 and 14% of G₀W₀'s gap). DD-PBE0's and HISS's differed from the RPA's by 2 and 5% of it (root mean squares), though their gaps are 17% wider. Where the ionised vacancy barely stays at its site, how far it settles depends on the search. ", "lab_check": "We found no measured thermodynamic level or formation energy of this defect in an amorphous film, so those and their trends with composition are unchecked. In crystalline ZnO, each method makes the vacancy deep, with no stable +1 charge, as is observed. Its filled level's depth there was 32% (1.0 eV) less than its absorption peak's energy in HSE06, which misses our bar of 0.8 eV, and 9 to 11% less in DD-PBE0 and HISS. With no bar set, 53 neutral vacancies' filled levels in amorphous InGaZnO₄ were compared with the mean optical depths of states in two sorts of transistor, which were put down to vacancies only by comparison with DFT. On average HSE06's were 17 and 31% too shallow, DD-PBE0's 36 and 13% too deep, and HISS's within 15%. HSE06's gap of amorphous InGaZnO₄ is 21% under measured ones, and DD-PBE0's and HISS's are 8 to 9% over.", "cell": {"atoms": "In24 Ga24 Zn24 O96", "side_Å": 13.49, "film's_density_g/cm³": 5.24}, "site": "cell 6, site 159 (In2Ga), an O that was chosen at random, apart from its cell's others", "that_O_in_the_perfect_film": {"its_metals_(and_how_many_O_each_has)": "Ga at 1.82 Å (4 O), In at 2.15 Å (6 O), In at 2.19 Å (5 O)", "Bader_charge_e": -1.3, "electron's_potential_energy_over_the_mean_at_O_eV": 0.5, "atoms_within_3.5_Å_xyz": "O 0.00 0.00 0.00; Ga -1.28 -1.22 0.45; In 1.87 0.15 1.05; In 0.96 -0.37 -1.93; O 2.20 1.22 -0.91; O 2.24 -1.76 0.17; O -2.40 -1.45 -0.98; O -0.47 -2.88 0.75; O -1.97 -0.95 2.14; O 0.29 -2.39 -1.97; O 1.04 -0.09 3.00; O -0.34 0.76 -3.07; Ga 1.00 -3.04 -0.42; O 1.68 2.38 1.53; In 1.34 3.14 -0.47"}, "cell's_gap_eV": {"r²SCAN": 1.4, "HSE06": 2.55, "DD-PBE0": 3.81, "HISS": 3.44, "HSE06, relaxed": 2.63}, "calculated_static_permittivity_in_the_correction": 10.0, "charges": [{"charge": "+2", "starting_structures": "27, of which 1 went to another place or bonding", "film's_change": {"furthest_move": "Ga by 0.67 Å", "move_over_0.5_Å": "1 Ga and 1 O", "bonds_broken": "1 In–O", "bonds_made": "1 In–O"}, "atoms_within_3.5_Å_xyz": "In 2.10 0.20 1.05; O 1.91 1.04 -0.93; Ga -1.76 -1.68 0.50; In 1.07 -0.46 -2.27; O 2.18 -1.67 0.09; O 0.96 -0.29 2.75; O -2.39 -1.34 -1.09; O 0.22 -2.32 -1.92; O -0.52 -2.93 0.77; O -2.10 -0.97 2.09; O -0.40 0.75 -3.00; Ga 0.99 -3.01 -0.41; O 1.71 2.29 1.61; In 1.35 3.13 -0.42", "formation_energy_eV": {"r²SCAN": 4.51, "HSE06": 4.77, "DD-PBE0": 5.87, "HISS": 5.74, "HSE06, relaxed": 4.84}, "of_which_the_images'_correction_in_r²SCAN_eV": 0.59, "a_lower_form_one_hop_away": {"hop": "the vacancy moves", "barrier_in_r²SCAN_eV": 0.44, "formation_energy_eV": {"r²SCAN": 3.9, "HSE06": 4.08, "DD-PBE0": 5.19, "HISS": 5.06, "HSE06, relaxed": 4.18}}}, {"charge": "+1", "starting_structures": "5, of which 1 gave electrons to the conduction band", "trapped_electrons": {"of_the_highest_filled_level": "Ga with 3 O has 37% (and gains 0.54 e), In with 5 O has 4% (and gains 0.09 e)", "closest_of_those_metals": "Ga–In at 3.64 Å, against 3.49 in the perfect film"}, "film's_change": {"furthest_move": "O by 0.44 Å", "bonds_broken": "1 In–O", "bonds_made": "1 In–O"}, "trapped_electrons'_Kohn–Sham_level_eV": {"r²SCAN": -0.85, "HSE06": -1.38, "DD-PBE0": -2.46, "HISS": -1.92, "HSE06, relaxed": -1.4}, "formation_energy_eV": {"r²SCAN": 4.32, "HSE06": 4.43, "DD-PBE0": 5.03, "HISS": 5.13, "HSE06, relaxed": 4.46}, "of_which_the_images'_correction_in_r²SCAN_eV": 0.15}, {"charge": "0", "starting_structures": "30, of which 1 gave electrons to the conduction band", "trapped_electrons": {"of_the_highest_filled_level": "Ga with 3 O has 26% (and gains 0.74 e), Zn with 3 O has 23% (and gains 0.39 e)", "closest_of_those_metals": "Ga–Zn at 2.45 Å, against 4.72 in the perfect film"}, "film's_change": {"furthest_move": "Ga by 1.61 Å", "move_over_0.5_Å": "1 Ga and 1 Zn", "bonds_broken": "1 In–O", "bonds_made": "1 In–O"}, "atoms_within_3.5_Å_xyz": "In 2.09 0.24 1.07; O 1.97 1.13 -0.90; In 1.10 -0.48 -2.14; O 2.15 -1.60 0.03; O -2.36 -1.43 -0.97; O 1.02 -0.25 2.78; O -0.31 0.76 -2.98; O 0.29 -2.37 -1.98; O -2.09 -1.02 2.07; O -0.55 -2.97 0.77; Ga 0.90 -2.98 -0.36; O 1.72 2.33 1.65; Ga -2.36 -2.35 0.65; In 1.34 3.20 -0.36", "trapped_electrons'_Kohn–Sham_level_eV": {"r²SCAN": -0.83, "HSE06": -1.41, "DD-PBE0": -2.48, "HISS": -1.91, "HSE06, relaxed": -1.49}, "formation_energy_eV": {"r²SCAN": 4.01, "HSE06": 3.86, "DD-PBE0": 4.0, "HISS": 4.37, "HSE06, relaxed": 3.83}}], "level_(+2/0)_from_the_conduction_edge_eV": {"r²SCAN": -0.25, "HSE06": -0.46, "DD-PBE0": -0.93, "HISS": -0.69, "HSE06, relaxed": -0.5}, "that_level_with_the_lower_forms_one_hop_away_eV": {"r²SCAN": 0.06, "HSE06": -0.11, "DD-PBE0": -0.6, "HISS": -0.35, "HSE06, relaxed": -0.17}, "stable_charge_at_the_conduction_edge,_before_any_hop": {"r²SCAN": "0", "HSE06": "0", "DD-PBE0": "0", "HISS": "0", "HSE06, relaxed": "0"}, "those_methods_agree_on_it": true, "levels_with_every_charge_at_the_chosen_site_eV": {"(+2/+1)": {"r²SCAN": -0.19, "HSE06": -0.35, "DD-PBE0": -0.84, "HISS": -0.61, "HSE06, relaxed": -0.38}, "(+1/0)": {"r²SCAN": -0.31, "HSE06": -0.57, "DD-PBE0": -1.03, "HISS": -0.76, "HSE06, relaxed": -0.63}}, "correlation_energy_U_there,_the_second_electron's_level_less_the_first's_eV": {"r²SCAN": -0.11, "HSE06": -0.22, "DD-PBE0": -0.18, "HISS": -0.15, "HSE06, relaxed": -0.24}, "notes": ["In r²SCAN, the other charge is the stable one after that hop."], "note_on_the_runs": "A run of rough relaxations has up to four, with the time of all and the steps of the longest.", "run_times": ["rough r²SCAN relaxations of a search, in our DFT code, 22 runs (167 to 168 atoms): 49 to 440 s each on 8 vCPUs (AMD EPYC).", "relaxations with a learned potential, and not DFT, 2 runs (167 atoms): 6 s each on one shared H100.", "r²SCAN relaxation and single point, in our DFT code, 4 runs (167 to 168 atoms): 252 to 736 s each on 8 vCPUs (AMD EPYC, Intel Xeon).", "single points in HSE06, DD-PBE0, HISS, with the search for lower states, in our DFT code, 3 runs (167 to 168 atoms): 39 to 56 s each on one H200.", "HSE06 relaxation and single point, in our DFT code, 3 runs (167 to 168 atoms): 22 to 30 s each on one H200.", "rough r²SCAN relaxations of a search, in our DFT code, 2 runs (167 atoms): 212 to 264 s each on 4 vCPUs (AMD EPYC, Intel Xeon).", "single points in HSE06, DD-PBE0, HISS, with the search for lower states, in our DFT code (167 atoms): 103 s on one H100.", "HSE06 relaxation and single point, in our DFT code (167 atoms): 1,993 s on 16 vCPUs (Intel Xeon).", "the molecule O₂ in each method, in our DFT code (2 atoms): 46 s on one H200.", "r²SCAN force constants by finite differences, in our DFT code (168 atoms): 420 s on 8 vCPUs (AMD EPYC).", "single points in r²SCAN, HSE06, DD-PBE0, HISS, with the search for lower states, in our DFT code (168 atoms): 127 s on one H200.", "single points in HSE06, with the search for lower states, in our DFT code (168 atoms): 37 s on one H200."]}